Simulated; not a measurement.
{"formula": "SmOF", "space_group": "Pnma", "property": "band gap under pressure", "method": {"name": "r²SCAN, from cells of slightly less and more volume with the shape and atoms relaxed, at 0 K", "program": "our DFT code", "known_error": "In our tests of r²SCAN on nine mostly stiff crystals without moments, the gap's dE/d ln V was on average 1.0 eV from the measured one and its dE/dP 7 meV per GPa, though a soft crystal's error per GPa can be many times that; none of those tests used our PAW files with 4f in the core."}, "notes": ["With 4f held in the core, the band edges are those of the other electrons, and the real crystal may have a 4f level between them.", "The remaining notes are on the crystal's structure and ground state.", "Sm is calculated as trivalent, with its 4f electrons held in the core, so their moment and levels are left out. Its PAW file is pslibrary's, regenerated with an added f projector that was set by agreement with VASP.", "Sm's empty 4f level may really lie below the conduction band, and narrow the gap.", "The gap in r²SCAN is usually too narrow, unless a real 4f level lies inside it."], "values": {"gap_slope_with_pressure_meV_per_GPa": 11.4, "gap_slope_with_log_volume_eV": -1.51, "least_direct_gap_slope_with_log_volume_eV": -2.41, "hydrostatic_bulk_modulus_GPa": 133}, "structure": {"cell": {"a": 6.166, "b": 3.758, "c": 6.846}, "sites": [["Sm", "4c", 0.2232, 0.25, 0.0999], ["O", "4c", 0.35, 0.25, 0.419], ["F", "4c", 0.4783, 0.25, 0.8376]], "relaxed_in": "r²SCAN", "starting_structure": "a calculated one from the Open Quantum Materials Database"}, "ground_state": {"method": "r²SCAN", "program": "our DFT code", "energy_above_hull_meV_per_atom": 35, "band_gap_eV": 5.66, "magnetic_order_without_4f_moments": "none"}, "notes_on_the_results": {"notes": ["With 2% less and more volume (steps of 0.02 in ln V), and the shape and atoms relaxed, the pressure changes by +2.80 and −2.53 GPa, which is a bulk modulus of 133 GPa. Each 1% of volume changes a by 0.51%, b by 0.37% and c by 0.12%.", "The r²SCAN gap changes by +31 meV when squeezed and by −30 meV when stretched, so dE/d ln V is −1.51 eV and dE/dP is 11.4 meV per GPa.", "The least direct gap changes by +49 meV when squeezed and by −47 meV when stretched, so its dE/d ln V is −2.41 eV and its dE/dP is 18.1 meV per GPa.", "The remaining notes are on the crystal's structure and ground state.", "The crystal lies 35 meV per atom above another structure of this formula, one from the Materials Project in space group R-3m."]}, "run_times": {"this_property": ["Our DFT code, r²SCAN relaxation in a fixed cell, 6 runs (12 atoms, 224 k-points): from 8 s (1 step) to 22 s (5 steps) on 16 vCPUs (Intel Xeon), summing to 89 s.", "Our DFT code, r²SCAN single point with band energies, 3 runs (12 atoms, 60 k-points, bands at 40 k-points): 11 s each on 4 vCPUs (Intel Xeon), summing to 33 s.", "Together these used 26 vCPU-minutes."]}}